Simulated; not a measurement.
{"material": "amorphous Ta₀.₉Ga₀.₁O₂.₄ on GaN", "family": "amorphous insulators on GaN and silicon carbide", "design": {"channel": "GaN", "host": "Ta", "guest": "Ga", "share": 0.1, "nitrogen": 0}, "what": "one periodic stack of amorphous Ta₀.₉Ga₀.₁O₂.₄ and GaN(0001), with two interfaces", "formula": "Ga123Ta27H18N120O81", "method": "Quenched from the melt with the learned potential PET-MAD, and partly relaxed in r²SCAN with the channel's inner planes held. The barriers use this stack's line-up, HSE06 edges for the channel, and dielectric-dependent PBE0 edges for the vibrating glass. The channel is two mirrored halves, whose backs are capped with hydrogen and face each other across a gap.", "check_against_measurements": {"summary": "Barriers for holes were compared with 18 photoemission values from three groups, mostly of simple oxides on GaN. A change of insulator within one group's values was 0.63 eV off, against 1.03 eV for predicting no change, but among the metal oxides alone it was hardly better than predicting no change. Barriers for electrons failed the same check (1.6 eV off, no better than no change), and oxynitrides, the interface's own dipole and the other properties are unchecked.", "properties": {"barrier for holes": {"bar": "missed, with an error in a change of 0.63 eV, where 0.5 was allowed and predicting no change gives 1.03", "least_change_taken_as_resolved": "0.65 eV"}}, "failed": {"barrier for electrons": "an error in a change of 1.63 eV, against a bar of 0.50 and 1.60 for predicting no change"}}, "known_limit": "Against 12 measured cases on GaN and SiC, ten of this method's conduction edges were within about 0.8 eV, as often high as low. MgO's was about 3 eV too low, and that of an oxide of Al and Ti 1.5 eV too high. So a change in the barrier for electrons between insulators was no better than predicting none.", "caveats": ["By our own rule, a cell is partly crystallised if its cations' strongest Bragg peak is over half a perfect crystal's. Glassy ones have 0.15 to 0.4 of it, and some lie between.", "The hybrid's gaps of these glasses can miss those of real films by about 2 eV either way. Silica's is 9.9 eV against a measured 8.9 (Afanas'ev and Stesmans, 2000), and MgO's barriers on GaN are 2.3 eV for holes and 0.1 for electrons, against a measured 1.2 and 2.8 (Supardan and colleagues, 2019)."], "against_photoemission": "This very pair wasn't compared. In the check's Ta₂O₅ on GaN, the insulator's conduction edge over the channel's valence edge is 0.78 eV above one group's measured value, and the barrier for holes is 0.44 eV above one group's measured value. This design may miss by another amount.", "quench_ps": 13.8, "partly_crystallised": false, "strongest_bragg_peak_of_the_cations": 0.327, "barriers_ev": {"electrons": 1.238, "holes": 1.265}, "r2scan_gap_at_one_k_point_ev": 2.327, "largest_force_left_ev_angstrom": 0.096, "structure_from_learned_potential": {"lattice_angstrom": [[9.567, 5.524, 0.0], [-9.567, 5.524, 0.0], [0.0, 0.0, 46.048]], "sites_fractional": [["Ga", 0.9981, 0.5063, 0.612], ["Ga", 0.1658, 0.839, 0.6079], ["Ga", 0.9986, 0.0051, 0.6081], ["Ga", 0.1663, 0.3371, 0.6113], ["Ga", 0.3335, 0.669, 0.609], ["Ga", 0.3361, 0.1735, 0.6101], ["Ga", 0.5045, 0.5108, 0.6124], ["Ga", 0.6681, 0.8429, 0.6059], ["Ga", 0.4999, 0.0026, 0.6071], ["Ga", 0.6677, 0.3372, 0.609], ["Ga", 0.8353, 0.6751, 0.6072], ["Ga", 0.8305, 0.1718, 0.6076], ["N", 0.1658, 0.669, 0.5964], ["N", 0.3328, 0.0053, 0.5953], ["N", 0.1695, 0.1723, 0.5963], ["N", 0.3342, 0.5005, 0.5968], ["N", 0.4964, 0.8357, 0.5939], ["N", 0.5024, 0.343, 0.5968], ["N", 0.6664, 0.6728, 0.5951], ["N", 0.8344, 0.0079, 0.5937], ["N", 0.6654, 0.1708, 0.5942], ["N", 0.8334, 0.5045, 0.5955], ["N", 0.0009, 0.8412, 0.594], ["N", 0.0015, 0.3415, 0.5964], ["Ga", 0.1662, 0.6661, 0.5535], ["Ga", 0.333, 0.0009, 0.5528], ["Ga", 0.1676, 0.1679, 0.5535], ["Ga", 0.3337, 0.4994, 0.5538], ["Ga", 0.4989, 0.8333, 0.5521], ["Ga", 0.5004, 0.3352, 0.5537], ["Ga", 0.6658, 0.6663, 0.5528], ["Ga", 0.8338, 0.0012, 0.552], ["Ga", 0.6668, 0.1673, 0.5523], ["Ga", 0.8338, 0.5, 0.5531], ["Ga", 0.0001, 0.8346, 0.5522], ["Ga", 0.001, 0.3353, 0.5536], ["N", 0.0, 0.5, 0.539], ["N", 0.1667, 0.8333, 0.539], ["N", 0.0, 0.0, 0.539], ["N", 0.1667, 0.3333, 0.539], ["N", 0.3333, 0.6667, 0.539], ["N", 0.3333, 0.1667, 0.539], ["N", 0.5, 0.5, 0.539], ["N", 0.6667, 0.8333, 0.539], ["N", 0.5, 0.0, 0.539], ["N", 0.6667, 0.3333, 0.539], ["N", 0.8333, 0.6667, 0.539], ["N", 0.8333, 0.1667, 0.539], ["Ga", 0.0, 0.5, 0.4965], ["Ga", 0.1667, 0.8333, 0.4965], ["Ga", 0.0, 0.0, 0.4965], ["Ga", 0.1667, 0.3333, 0.4965], ["Ga", 0.3333, 0.6667, 0.4965], ["Ga", 0.3333, 0.1667, 0.4965], ["Ga", 0.5, 0.5, 0.4965], ["Ga", 0.6667, 0.8333, 0.4965], ["Ga", 0.5, 0.0, 0.4965], ["Ga", 0.6667, 0.3333, 0.4965], ["Ga", 0.8333, 0.6667, 0.4965], ["Ga", 0.8333, 0.1667, 0.4965], ["N", 0.1667, 0.6667, 0.4826], ["N", 0.3333, 1.0, 0.4826], ["N", 0.1667, 0.1667, 0.4826], ["N", 0.3333, 0.5, 0.4826], ["N", 0.5, 0.8333, 0.4826], ["N", 0.5, 0.3333, 0.4826], ["N", 0.6667, 0.6667, 0.4826], ["N", 0.8333, 1.0, 0.4826], ["N", 0.6667, 0.1667, 0.4826], ["N", 0.8333, 0.5, 0.4826], ["N", 0.0, 0.8333, 0.4826], ["N", 1.0, 0.3333, 0.4826], ["Ga", 0.1667, 0.6667, 0.4401], ["Ga", 0.3333, 1.0, 0.4401], ["Ga", 0.1667, 0.1667, 0.4401], ["Ga", 0.3333, 0.5, 0.4401], ["Ga", 0.5, 0.8333, 0.4401], ["Ga", 0.5, 0.3333, 0.4401], ["Ga", 0.6667, 0.6667, 0.4401], ["Ga", 0.8333, 1.0, 0.4401], ["Ga", 0.6667, 0.1667, 0.4401], ["Ga", 0.8333, 0.5, 0.4401], ["Ga", 0.0, 0.8333, 0.4401], ["Ga", 1.0, 0.3333, 0.4401], ["N", 0.0, 0.5, 0.4262], ["N", 0.1667, 0.8333, 0.4262], ["N", 0.0, 0.0, 0.4262], ["N", 0.1667, 0.3333, 0.4262], ["N", 0.3333, 0.6667, 0.4262], ["N", 0.3333, 0.1667, 0.4262], ["N", 0.5, 0.5, 0.4262], ["N", 0.6667, 0.8333, 0.4262], ["N", 0.5, 0.0, 0.4262], ["N", 0.6667, 0.3333, 0.4262], ["N", 0.8333, 0.6667, 0.4262], ["N", 0.8333, 0.1667, 0.4262], ["Ga", 0.0, 0.5, 0.3837], ["Ga", 0.1667, 0.8333, 0.3837], ["Ga", 0.0, 0.0, 0.3837], ["Ga", 0.1667, 0.3333, 0.3837], ["Ga", 0.3333, 0.6667, 0.3837], ["Ga", 0.3333, 0.1667, 0.3837], ["Ga", 0.5, 0.5, 0.3837], ["Ga", 0.6667, 0.8333, 0.3837], ["Ga", 0.5, 0.0, 0.3837], ["Ga", 0.6667, 0.3333, 0.3837], ["Ga", 0.8333, 0.6667, 0.3837], ["Ga", 0.8333, 0.1667, 0.3837], ["N", 0.1667, 0.6667, 0.3698], ["N", 0.3333, 1.0, 0.3698], ["N", 0.1667, 0.1667, 0.3698], ["N", 0.3333, 0.5, 0.3698], ["N", 0.5, 0.8333, 0.3698], ["N", 0.5, 0.3333, 0.3698], ["N", 0.6667, 0.6667, 0.3698], ["N", 0.8333, 1.0, 0.3698], ["N", 0.6667, 0.1667, 0.3698], ["N", 0.8333, 0.5, 0.3698], ["N", 0.0, 0.8333, 0.3698], ["N", 1.0, 0.3333, 0.3698], ["H", 0.3333, 1.0, 0.3477], ["H", 0.1667, 0.1667, 0.3477], ["H", 0.3333, 0.5, 0.3477], ["H", 0.5, 0.8333, 0.3477], ["H", 0.6667, 0.6667, 0.3477], ["H", 0.6667, 0.1667, 0.3477], ["H", 0.8333, 0.5, 0.3477], ["H", 0.0, 0.8333, 0.3477], ["H", 1.0, 0.3333, 0.3477], ["Ga", 0.9998, 0.4965, 0.0018], ["Ga", 0.1623, 0.8287, 0.9995], ["Ga", 0.0001, 0.9933, 0.9991], ["Ga", 0.1638, 0.3271, 0.9994], ["Ga", 0.3327, 0.6628, 0.9992], ["Ga", 0.336, 0.1656, 0.0006], ["Ga", 0.4954, 0.4976, 0.9988], ["Ga", 0.6639, 0.8295, 0.0014], ["Ga", 0.4987, 0.9949, 0.9998], ["Ga", 0.6627, 0.3272, 0.0019], ["Ga", 0.8277, 0.661, 0.0016], ["Ga", 0.833, 0.1609, 0.0007], ["N", 0.1664, 0.665, 0.0134], ["N", 0.3314, 0.995, 0.0134], ["N", 0.1668, 0.1608, 0.0134], ["N", 0.3273, 0.4937, 0.0139], ["N", 0.4967, 0.8303, 0.0146], ["N", 0.5, 0.3342, 0.0143], ["N", 0.662, 0.6622, 0.0143], ["N", 0.835, 0.9945, 0.0143], ["N", 0.6657, 0.1616, 0.0141], ["N", 0.8309, 0.4947, 0.015], ["N", 0.996, 0.8275, 0.0142], ["N", 0.9984, 0.329, 0.0141], ["Ga", 0.1675, 0.667, 0.056], ["Ga", 0.3332, 0.9992, 0.056], ["Ga", 0.1666, 0.1659, 0.056], ["Ga", 0.3325, 0.4991, 0.0559], ["Ga", 0.4993, 0.8329, 0.0564], ["Ga", 0.5, 0.3343, 0.0564], ["Ga", 0.6656, 0.6658, 0.0564], ["Ga", 0.8339, 0.999, 0.0564], ["Ga", 0.6667, 0.1657, 0.0565], ["Ga", 0.8331, 0.4994, 0.0569], ["Ga", 0.9997, 0.8331, 0.0563], ["Ga", 0.0001, 0.3326, 0.0564], ["N", 0.0, 0.5, 0.0703], ["N", 0.1667, 0.8333, 0.0703], ["N", 0.0, 0.0, 0.0703], ["N", 0.1667, 0.3333, 0.0703], ["N", 0.3333, 0.6667, 0.0703], ["N", 0.3333, 0.1667, 0.0703], ["N", 0.5, 0.5, 0.0703], ["N", 0.6667, 0.8333, 0.0703], ["N", 0.5, 0.0, 0.0703], ["N", 0.6667, 0.3333, 0.0703], ["N", 0.8333, 0.6667, 0.0703], ["N", 0.8333, 0.1667, 0.0703], ["Ga", 0.0, 0.5, 0.1128], ["Ga", 0.1667, 0.8333, 0.1128], ["Ga", 0.0, 0.0, 0.1128], ["Ga", 0.1667, 0.3333, 0.1128], ["Ga", 0.3333, 0.6667, 0.1128], ["Ga", 0.3333, 0.1667, 0.1128], ["Ga", 0.5, 0.5, 0.1128], ["Ga", 0.6667, 0.8333, 0.1128], ["Ga", 0.5, 0.0, 0.1128], ["Ga", 0.6667, 0.3333, 0.1128], ["Ga", 0.8333, 0.6667, 0.1128], ["Ga", 0.8333, 0.1667, 0.1128], ["N", 0.1667, 0.6667, 0.1267], ["N", 0.3333, 1.0, 0.1267], ["N", 0.1667, 0.1667, 0.1267], ["N", 0.3333, 0.5, 0.1267], ["N", 0.5, 0.8333, 0.1267], ["N", 0.5, 0.3333, 0.1267], ["N", 0.6667, 0.6667, 0.1267], ["N", 0.8333, 1.0, 0.1267], ["N", 0.6667, 0.1667, 0.1267], ["N", 0.8333, 0.5, 0.1267], ["N", 0.0, 0.8333, 0.1267], ["N", 1.0, 0.3333, 0.1267], ["Ga", 0.1667, 0.6667, 0.1692], ["Ga", 0.3333, 1.0, 0.1692], ["Ga", 0.1667, 0.1667, 0.1692], ["Ga", 0.3333, 0.5, 0.1692], ["Ga", 0.5, 0.8333, 0.1692], ["Ga", 0.5, 0.3333, 0.1692], ["Ga", 0.6667, 0.6667, 0.1692], ["Ga", 0.8333, 1.0, 0.1692], ["Ga", 0.6667, 0.1667, 0.1692], ["Ga", 0.8333, 0.5, 0.1692], ["Ga", 0.0, 0.8333, 0.1692], ["Ga", 1.0, 0.3333, 0.1692], ["N", 0.0, 0.5, 0.1831], ["N", 0.1667, 0.8333, 0.1831], ["N", 0.0, 0.0, 0.1831], ["N", 0.1667, 0.3333, 0.1831], ["N", 0.3333, 0.6667, 0.1831], ["N", 0.3333, 0.1667, 0.1831], ["N", 0.5, 0.5, 0.1831], ["N", 0.6667, 0.8333, 0.1831], ["N", 0.5, 0.0, 0.1831], ["N", 0.6667, 0.3333, 0.1831], ["N", 0.8333, 0.6667, 0.1831], ["N", 0.8333, 0.1667, 0.1831], ["Ga", 0.0, 0.5, 0.2256], ["Ga", 0.1667, 0.8333, 0.2256], ["Ga", 0.0, 0.0, 0.2256], ["Ga", 0.1667, 0.3333, 0.2256], ["Ga", 0.3333, 0.6667, 0.2256], ["Ga", 0.3333, 0.1667, 0.2256], ["Ga", 0.5, 0.5, 0.2256], ["Ga", 0.6667, 0.8333, 0.2256], ["Ga", 0.5, 0.0, 0.2256], ["Ga", 0.6667, 0.3333, 0.2256], ["Ga", 0.8333, 0.6667, 0.2256], ["Ga", 0.8333, 0.1667, 0.2256], ["N", 0.1667, 0.6667, 0.2395], ["N", 0.3333, 1.0, 0.2395], ["N", 0.1667, 0.1667, 0.2395], ["N", 0.3333, 0.5, 0.2395], ["N", 0.5, 0.8333, 0.2395], ["N", 0.5, 0.3333, 0.2395], ["N", 0.6667, 0.6667, 0.2395], ["N", 0.8333, 1.0, 0.2395], ["N", 0.6667, 0.1667, 0.2395], ["N", 0.8333, 0.5, 0.2395], ["N", 0.0, 0.8333, 0.2395], ["N", 1.0, 0.3333, 0.2395], ["H", 0.3333, 1.0, 0.2617], ["H", 0.1667, 0.1667, 0.2617], ["H", 0.3333, 0.5, 0.2617], ["H", 0.5, 0.8333, 0.2617], ["H", 0.6667, 0.6667, 0.2617], ["H", 0.6667, 0.1667, 0.2617], ["H", 0.8333, 0.5, 0.2617], ["H", 0.0, 0.8333, 0.2617], ["H", 1.0, 0.3333, 0.2617], ["O", 0.0756, 0.0468, 0.8288], ["O", 0.1314, 0.8331, 0.9602], ["O", 0.5167, 0.2669, 0.9031], ["Ga", 0.8157, 0.3788, 0.6762], ["Ta", 0.5282, 0.7489, 0.67], ["Ta", 0.0069, 0.7058, 0.6739], ["O", 0.4803, 0.8468, 0.6957], ["O", 0.7814, 0.2276, 0.7499], ["Ta", 0.0732, 0.7197, 0.8638], ["Ta", 0.5428, 0.319, 0.8618], ["Ta", 0.4921, 0.148, 0.6703], ["O", 0.7026, 0.4482, 0.7594], ["O", 0.3439, 0.6616, 0.9601], ["O", 0.112, 0.692, 0.8263], ["O", 0.3698, 0.1862, 0.6502], ["O", 0.6877, 0.2774, 0.8566], ["O", 0.3542, 0.9917, 0.807], ["O", 0.9771, 0.0339, 0.6466], ["O", 0.137, 0.2637, 0.8695], ["Ta", 0.8307, 0.2185, 0.8268], ["Ta", 0.1672, 0.4564, 0.8758], ["O", 0.7869, 0.8222, 0.8655], ["O", 0.3751, 0.0239, 0.6998], ["Ta", 0.8497, 0.8809, 0.7203], ["Ta", 0.1516, 0.1041, 0.8654], ["Ta", 0.9742, 0.3226, 0.7386], ["O", 0.6639, 0.3185, 0.6493], ["O", 0.4716, 0.5049, 0.96], ["O", 0.1335, 0.8265, 0.6471], ["O", 0.5211, 0.0146, 0.9592], ["O", 0.1323, 0.6197, 0.8863], ["O", 0.1283, 0.9078, 0.8759], ["Ta", 0.0178, 0.074, 0.7887], ["Ta", 0.0943, 0.9116, 0.9283], ["Ta", 0.8247, 0.4841, 0.9449], ["O", 0.1543, 0.7227, 0.6989], ["O", 0.6118, 0.5048, 0.8672], ["O", 0.8847, 0.6276, 0.8617], ["Ta", 0.9747, 0.1742, 0.6677], ["O", 0.1191, 0.2758, 0.961], ["Ga", 0.6539, 0.2805, 0.7407], ["O", 0.8048, 0.6242, 0.9622], ["O", 0.9628, 0.3715, 0.8597], ["O", 0.9728, 0.5235, 0.6525], ["O", 0.093, 0.0787, 0.9091], ["O", 0.2994, 0.9948, 0.9191], ["O", 0.8156, 0.431, 0.9058], ["O", 0.5073, 0.8121, 0.9139], ["O", 0.421, 0.4675, 0.772], ["O", 0.505, 0.0218, 0.6471], ["O", 0.975, 0.2, 0.813], ["Ta", 0.555, 0.4194, 0.7841], ["O", 0.8316, 0.1205, 0.9616], ["O", 0.4834, 0.2252, 0.7614], ["O", 0.5207, 0.323, 0.8188], ["O", 0.5005, 0.7593, 0.7809], ["O", 0.1393, 0.3183, 0.6517], ["O", 0.4823, 0.9846, 0.7518], ["O", 0.274, 0.5318, 0.8463], ["Ta", 0.6474, 0.9569, 0.9339], ["O", 0.3357, 0.6967, 0.7369], ["O", 0.9368, 0.7517, 0.9133], ["O", 0.6718, 0.3233, 0.9605], ["O", 0.9597, 0.6968, 0.7839], ["O", 0.8339, 0.1881, 0.6481], ["Ta", 0.4489, 0.621, 0.9329], ["O", 0.3411, 0.191, 0.8603], ["O", 0.1845, 0.4261, 0.7424], ["O", 0.6905, 0.0771, 0.8022], ["Ta", 0.4697, 0.1336, 0.9334], ["O", 0.9647, 0.9272, 0.7546], ["O", 0.6539, 0.132, 0.9143], ["O", 0.8134, 0.5404, 0.691], ["O", 0.9769, 0.4894, 0.9617], ["O", 0.2007, 0.1092, 0.779], ["Ta", 0.9857, 0.1458, 0.9357], ["O", 0.9689, 0.2829, 0.9121], ["O", 0.9386, 0.3207, 0.6975], ["O", 0.7354, 0.707, 0.7455], ["O", 0.6567, 0.8737, 0.645], ["O", 0.9321, 0.065, 0.7033], ["O", 0.6743, 0.5973, 0.8022], ["O", 0.721, 0.9377, 0.7416], ["O", 0.5401, 0.5615, 0.6531], ["Ta", 0.3281, 0.04, 0.7728], ["O", 0.626, 0.6537, 0.9145], ["O", 0.3834, 0.1798, 0.9619], ["O", 0.7839, 0.1162, 0.862], ["O", 0.6385, 0.8274, 0.9622], ["Ta", 0.6094, 0.9447, 0.7703], ["O", 0.8147, 0.9974, 0.9156], ["O", 0.1944, 0.5648, 0.7917], ["Ta", 0.3234, 0.5714, 0.7653], ["Ta", 0.8129, 0.2621, 0.8893], ["O", 0.6411, 0.2578, 0.7008], ["O", 0.0101, 0.9883, 0.9578], ["Ta", 0.7606, 0.681, 0.8862], ["O", 0.8781, 0.4021, 0.8083], ["O", 0.364, 0.668, 0.6482], ["O", 0.838, 0.9077, 0.7991], ["O", 0.3049, 0.5037, 0.9074], ["O", 0.9927, 0.1821, 0.7595], ["O", 0.8495, 0.6972, 0.6467], ["O", 0.9567, 0.8181, 0.6986], ["Ga", 0.704, 0.6051, 0.673], ["Ta", 0.0185, 0.5655, 0.7928], ["O", 0.2216, 0.8758, 0.7494], ["Ta", 0.8184, 0.7439, 0.7811], ["Ta", 0.3208, 0.845, 0.7186], ["O", 0.9922, 0.491, 0.7539], ["O", 0.6798, 0.7393, 0.6939]]}, "structure_after_r2scan": {"lattice_angstrom": [[9.567, 5.524, 0.0], [-9.567, 5.524, 0.0], [0.0, 0.0, 46.048]], "sites_fractional": [["Ga", 0.9989, 0.5045, 0.6118], ["Ga", 0.1663, 0.8375, 0.6077], ["Ga", 0.9991, 0.0041, 0.6083], ["Ga", 0.1671, 0.336, 0.6111], ["Ga", 0.3353, 0.6685, 0.6093], ["Ga", 0.3372, 0.1724, 0.6102], ["Ga", 0.5058, 0.5095, 0.6125], ["Ga", 0.6688, 0.8418, 0.6058], ["Ga", 0.5009, 0.0023, 0.607], ["Ga", 0.6687, 0.3361, 0.6091], ["Ga", 0.8361, 0.6737, 0.6072], ["Ga", 0.8317, 0.1704, 0.6077], ["N", 0.1672, 0.6678, 0.5964], ["N", 0.3336, 0.0045, 0.5952], ["N", 0.1705, 0.1713, 0.5963], ["N", 0.3355, 0.4998, 0.5969], ["N", 0.4975, 0.8353, 0.5938], ["N", 0.5034, 0.3419, 0.5967], ["N", 0.6674, 0.672, 0.595], ["N", 0.8353, 0.007, 0.5936], ["N", 0.6669, 0.1702, 0.5942], ["N", 0.8344, 0.5034, 0.5954], ["N", 0.0015, 0.8404, 0.5941], ["N", 0.0024, 0.3402, 0.5963], ["Ga", 0.1664, 0.6659, 0.5535], ["Ga", 0.3332, 0.001, 0.5528], ["Ga", 0.1677, 0.1678, 0.5536], ["Ga", 0.3339, 0.4993, 0.5539], ["Ga", 0.499, 0.8333, 0.5521], ["Ga", 0.5006, 0.3352, 0.5538], ["Ga", 0.666, 0.6662, 0.5528], ["Ga", 0.834, 0.0013, 0.552], ["Ga", 0.667, 0.1674, 0.5523], ["Ga", 0.8338, 0.4999, 0.5531], ["Ga", 0.0001, 0.8346, 0.5523], ["Ga", 0.0011, 0.3351, 0.5536], ["N", 0.0, 0.5, 0.539], ["N", 0.1667, 0.8333, 0.539], ["N", 0.0, 0.0, 0.539], ["N", 0.1667, 0.3333, 0.539], ["N", 0.3333, 0.6667, 0.539], ["N", 0.3333, 0.1667, 0.539], ["N", 0.5, 0.5, 0.539], ["N", 0.6667, 0.8333, 0.539], ["N", 0.5, 0.0, 0.539], ["N", 0.6667, 0.3333, 0.539], ["N", 0.8333, 0.6667, 0.539], ["N", 0.8333, 0.1667, 0.539], ["Ga", 0.0, 0.5, 0.4965], ["Ga", 0.1667, 0.8333, 0.4965], ["Ga", 0.0, 0.0, 0.4965], ["Ga", 0.1667, 0.3333, 0.4965], ["Ga", 0.3333, 0.6667, 0.4965], ["Ga", 0.3333, 0.1667, 0.4965], ["Ga", 0.5, 0.5, 0.4965], ["Ga", 0.6667, 0.8333, 0.4965], ["Ga", 0.5, 0.0, 0.4965], ["Ga", 0.6667, 0.3333, 0.4965], ["Ga", 0.8333, 0.6667, 0.4965], ["Ga", 0.8333, 0.1667, 0.4965], ["N", 0.1667, 0.6667, 0.4826], ["N", 0.3333, 1.0, 0.4826], ["N", 0.1667, 0.1667, 0.4826], ["N", 0.3333, 0.5, 0.4826], ["N", 0.5, 0.8333, 0.4826], ["N", 0.5, 0.3333, 0.4826], ["N", 0.6667, 0.6667, 0.4826], ["N", 0.8333, 1.0, 0.4826], ["N", 0.6667, 0.1667, 0.4826], ["N", 0.8333, 0.5, 0.4826], ["N", 0.0, 0.8333, 0.4826], ["N", 1.0, 0.3333, 0.4826], ["Ga", 0.1667, 0.6667, 0.4401], ["Ga", 0.3333, 1.0, 0.4401], ["Ga", 0.1667, 0.1667, 0.4401], ["Ga", 0.3333, 0.5, 0.4401], ["Ga", 0.5, 0.8333, 0.4401], ["Ga", 0.5, 0.3333, 0.4401], ["Ga", 0.6667, 0.6667, 0.4401], ["Ga", 0.8333, 1.0, 0.4401], ["Ga", 0.6667, 0.1667, 0.4401], ["Ga", 0.8333, 0.5, 0.4401], ["Ga", 0.0, 0.8333, 0.4401], ["Ga", 1.0, 0.3333, 0.4401], ["N", 0.0, 0.5, 0.4262], ["N", 0.1667, 0.8333, 0.4262], ["N", 0.0, 0.0, 0.4262], ["N", 0.1667, 0.3333, 0.4262], ["N", 0.3333, 0.6667, 0.4262], ["N", 0.3333, 0.1667, 0.4262], ["N", 0.5, 0.5, 0.4262], ["N", 0.6667, 0.8333, 0.4262], ["N", 0.5, 0.0, 0.4262], ["N", 0.6667, 0.3333, 0.4262], ["N", 0.8333, 0.6667, 0.4262], ["N", 0.8333, 0.1667, 0.4262], ["Ga", 0.0, 0.5, 0.3837], ["Ga", 0.1667, 0.8333, 0.3837], ["Ga", 0.0, 0.0, 0.3837], ["Ga", 0.1667, 0.3333, 0.3837], ["Ga", 0.3333, 0.6667, 0.3837], ["Ga", 0.3333, 0.1667, 0.3837], ["Ga", 0.5, 0.5, 0.3837], ["Ga", 0.6667, 0.8333, 0.3837], ["Ga", 0.5, 0.0, 0.3837], ["Ga", 0.6667, 0.3333, 0.3837], ["Ga", 0.8333, 0.6667, 0.3837], ["Ga", 0.8333, 0.1667, 0.3837], ["N", 0.1667, 0.6667, 0.3698], ["N", 0.3333, 1.0, 0.3698], ["N", 0.1667, 0.1667, 0.3698], ["N", 0.3333, 0.5, 0.3698], ["N", 0.5, 0.8333, 0.3698], ["N", 0.5, 0.3333, 0.3698], ["N", 0.6667, 0.6667, 0.3698], ["N", 0.8333, 1.0, 0.3698], ["N", 0.6667, 0.1667, 0.3698], ["N", 0.8333, 0.5, 0.3698], ["N", 0.0, 0.8333, 0.3698], ["N", 1.0, 0.3333, 0.3698], ["H", 0.3333, 1.0, 0.3477], ["H", 0.1667, 0.1667, 0.3477], ["H", 0.3333, 0.5, 0.3477], ["H", 0.5, 0.8333, 0.3477], ["H", 0.6667, 0.6667, 0.3477], ["H", 0.6667, 0.1667, 0.3477], ["H", 0.8333, 0.5, 0.3477], ["H", 0.0, 0.8333, 0.3477], ["H", 1.0, 0.3333, 0.3477], ["Ga", 0.0004, 0.4971, 0.0016], ["Ga", 0.1633, 0.8281, 0.9999], ["Ga", 0.0009, 0.9915, 0.9992], ["Ga", 0.1644, 0.3258, 0.9991], ["Ga", 0.3336, 0.6618, 0.9989], ["Ga", 0.3383, 0.1664, 0.0008], ["Ga", 0.4967, 0.4971, 0.9991], ["Ga", 0.6643, 0.8283, 0.0015], ["Ga", 0.4996, 0.9949, 0.9999], ["Ga", 0.666, 0.3297, 0.0006], ["Ga", 0.8277, 0.6606, 0.0026], ["Ga", 0.8334, 0.1597, 0.0004], ["N", 0.1679, 0.6645, 0.0134], ["N", 0.3324, 0.9951, 0.0133], ["N", 0.1677, 0.1598, 0.0133], ["N", 0.3276, 0.4926, 0.0138], ["N", 0.4974, 0.8299, 0.0144], ["N", 0.5027, 0.3344, 0.0142], ["N", 0.6617, 0.6619, 0.0148], ["N", 0.8358, 0.9938, 0.0142], ["N", 0.667, 0.1626, 0.0136], ["N", 0.8325, 0.4945, 0.0153], ["N", 0.9975, 0.8272, 0.0144], ["N", 0.9989, 0.3286, 0.0136], ["Ga", 0.1676, 0.6668, 0.056], ["Ga", 0.3334, 0.9992, 0.056], ["Ga", 0.1667, 0.1659, 0.0559], ["Ga", 0.3325, 0.499, 0.0559], ["Ga", 0.4992, 0.8329, 0.0564], ["Ga", 0.5008, 0.3345, 0.0564], ["Ga", 0.6653, 0.6658, 0.0567], ["Ga", 0.834, 0.9989, 0.0563], ["Ga", 0.6668, 0.1663, 0.0562], ["Ga", 0.833, 0.499, 0.057], ["Ga", 0.9999, 0.8332, 0.0565], ["Ga", 0.0001, 0.3327, 0.0561], ["N", 0.0, 0.5, 0.0703], ["N", 0.1667, 0.8333, 0.0703], ["N", 0.0, 0.0, 0.0703], ["N", 0.1667, 0.3333, 0.0703], ["N", 0.3333, 0.6667, 0.0703], ["N", 0.3333, 0.1667, 0.0703], ["N", 0.5, 0.5, 0.0703], ["N", 0.6667, 0.8333, 0.0703], ["N", 0.5, 0.0, 0.0703], ["N", 0.6667, 0.3333, 0.0703], ["N", 0.8333, 0.6667, 0.0703], ["N", 0.8333, 0.1667, 0.0703], ["Ga", 0.0, 0.5, 0.1128], ["Ga", 0.1667, 0.8333, 0.1128], ["Ga", 0.0, 0.0, 0.1128], ["Ga", 0.1667, 0.3333, 0.1128], ["Ga", 0.3333, 0.6667, 0.1128], ["Ga", 0.3333, 0.1667, 0.1128], ["Ga", 0.5, 0.5, 0.1128], ["Ga", 0.6667, 0.8333, 0.1128], ["Ga", 0.5, 0.0, 0.1128], ["Ga", 0.6667, 0.3333, 0.1128], ["Ga", 0.8333, 0.6667, 0.1128], ["Ga", 0.8333, 0.1667, 0.1128], ["N", 0.1667, 0.6667, 0.1267], ["N", 0.3333, 1.0, 0.1267], ["N", 0.1667, 0.1667, 0.1267], ["N", 0.3333, 0.5, 0.1267], ["N", 0.5, 0.8333, 0.1267], ["N", 0.5, 0.3333, 0.1267], ["N", 0.6667, 0.6667, 0.1267], ["N", 0.8333, 1.0, 0.1267], ["N", 0.6667, 0.1667, 0.1267], ["N", 0.8333, 0.5, 0.1267], ["N", 0.0, 0.8333, 0.1267], ["N", 1.0, 0.3333, 0.1267], ["Ga", 0.1667, 0.6667, 0.1692], ["Ga", 0.3333, 1.0, 0.1692], ["Ga", 0.1667, 0.1667, 0.1692], ["Ga", 0.3333, 0.5, 0.1692], ["Ga", 0.5, 0.8333, 0.1692], ["Ga", 0.5, 0.3333, 0.1692], ["Ga", 0.6667, 0.6667, 0.1692], ["Ga", 0.8333, 1.0, 0.1692], ["Ga", 0.6667, 0.1667, 0.1692], ["Ga", 0.8333, 0.5, 0.1692], ["Ga", 0.0, 0.8333, 0.1692], ["Ga", 1.0, 0.3333, 0.1692], ["N", 0.0, 0.5, 0.1831], ["N", 0.1667, 0.8333, 0.1831], ["N", 0.0, 0.0, 0.1831], ["N", 0.1667, 0.3333, 0.1831], ["N", 0.3333, 0.6667, 0.1831], ["N", 0.3333, 0.1667, 0.1831], ["N", 0.5, 0.5, 0.1831], ["N", 0.6667, 0.8333, 0.1831], ["N", 0.5, 0.0, 0.1831], ["N", 0.6667, 0.3333, 0.1831], ["N", 0.8333, 0.6667, 0.1831], ["N", 0.8333, 0.1667, 0.1831], ["Ga", 0.0, 0.5, 0.2256], ["Ga", 0.1667, 0.8333, 0.2256], ["Ga", 0.0, 0.0, 0.2256], ["Ga", 0.1667, 0.3333, 0.2256], ["Ga", 0.3333, 0.6667, 0.2256], ["Ga", 0.3333, 0.1667, 0.2256], ["Ga", 0.5, 0.5, 0.2256], ["Ga", 0.6667, 0.8333, 0.2256], ["Ga", 0.5, 0.0, 0.2256], ["Ga", 0.6667, 0.3333, 0.2256], ["Ga", 0.8333, 0.6667, 0.2256], ["Ga", 0.8333, 0.1667, 0.2256], ["N", 0.1667, 0.6667, 0.2395], ["N", 0.3333, 1.0, 0.2395], ["N", 0.1667, 0.1667, 0.2395], ["N", 0.3333, 0.5, 0.2395], ["N", 0.5, 0.8333, 0.2395], ["N", 0.5, 0.3333, 0.2395], ["N", 0.6667, 0.6667, 0.2395], ["N", 0.8333, 1.0, 0.2395], ["N", 0.6667, 0.1667, 0.2395], ["N", 0.8333, 0.5, 0.2395], ["N", 0.0, 0.8333, 0.2395], ["N", 1.0, 0.3333, 0.2395], ["H", 0.3333, 1.0, 0.2617], ["H", 0.1667, 0.1667, 0.2617], ["H", 0.3333, 0.5, 0.2617], ["H", 0.5, 0.8333, 0.2617], ["H", 0.6667, 0.6667, 0.2617], ["H", 0.6667, 0.1667, 0.2617], ["H", 0.8333, 0.5, 0.2617], ["H", 0.0, 0.8333, 0.2617], ["H", 1.0, 0.3333, 0.2617], ["O", 0.0754, 0.0267, 0.83], ["O", 0.133, 0.8263, 0.9603], ["O", 0.5172, 0.2609, 0.9026], ["Ga", 0.8169, 0.3732, 0.6762], ["Ta", 0.5342, 0.7484, 0.6701], ["Ta", 0.0116, 0.7007, 0.6738], ["O", 0.4936, 0.8557, 0.6945], ["O", 0.7771, 0.2041, 0.7492], ["Ta", 0.0734, 0.7044, 0.8647], ["Ta", 0.5422, 0.3078, 0.861], ["Ta", 0.492, 0.1438, 0.6705], ["O", 0.7052, 0.4334, 0.7594], ["O", 0.3437, 0.656, 0.9597], ["O", 0.1141, 0.6796, 0.827], ["O", 0.3712, 0.1834, 0.6502], ["O", 0.6894, 0.2706, 0.8563], ["O", 0.3674, 0.9806, 0.8062], ["O", 0.9771, 0.0321, 0.6468], ["O", 0.1439, 0.2522, 0.8697], ["Ta", 0.8341, 0.2038, 0.8276], ["Ta", 0.1682, 0.4433, 0.8762], ["O", 0.7979, 0.8141, 0.8672], ["O", 0.3729, 0.0156, 0.6992], ["Ta", 0.8587, 0.8784, 0.7201], ["Ta", 0.1527, 0.0897, 0.8663], ["Ta", 0.9738, 0.3053, 0.7388], ["O", 0.6648, 0.3161, 0.6493], ["O", 0.4725, 0.5006, 0.9602], ["O", 0.1355, 0.8217, 0.6468], ["O", 0.5219, 0.0115, 0.9592], ["O", 0.1297, 0.6026, 0.8871], ["O", 0.1232, 0.8897, 0.8788], ["Ta", 0.0203, 0.0591, 0.7901], ["Ta", 0.0914, 0.8982, 0.9282], ["Ta", 0.8338, 0.5008, 0.9437], ["O", 0.1607, 0.7168, 0.698], ["O", 0.6097, 0.4947, 0.8658], ["O", 0.8854, 0.6135, 0.8615], ["Ta", 0.9779, 0.1741, 0.6681], ["O", 0.1193, 0.2686, 0.9609], ["Ga", 0.6548, 0.2651, 0.7409], ["O", 0.8009, 0.6271, 0.9637], ["O", 0.9644, 0.358, 0.8603], ["O", 0.9748, 0.5177, 0.6522], ["O", 0.0891, 0.0645, 0.9093], ["O", 0.2994, 0.9934, 0.9202], ["O", 0.8143, 0.4229, 0.9056], ["O", 0.5094, 0.8061, 0.9134], ["O", 0.4258, 0.4592, 0.769], ["O", 0.5067, 0.0206, 0.6468], ["O", 0.9795, 0.1833, 0.8151], ["Ta", 0.5548, 0.4072, 0.7831], ["O", 0.832, 0.1163, 0.9614], ["O", 0.4826, 0.2123, 0.7606], ["O", 0.5177, 0.3127, 0.818], ["O", 0.5029, 0.7539, 0.7786], ["O", 0.1411, 0.3163, 0.6515], ["O", 0.4884, 0.9772, 0.7499], ["O", 0.2685, 0.5175, 0.8458], ["Ta", 0.6471, 0.9514, 0.9339], ["O", 0.3475, 0.683, 0.7321], ["O", 0.9324, 0.7198, 0.9153], ["O", 0.6823, 0.3345, 0.9595], ["O", 0.9633, 0.6808, 0.7828], ["O", 0.8366, 0.1863, 0.6481], ["Ta", 0.4511, 0.6162, 0.9331], ["O", 0.3411, 0.17, 0.8599], ["O", 0.1841, 0.4148, 0.7411], ["O", 0.6964, 0.0648, 0.8021], ["Ta", 0.4725, 0.1324, 0.9336], ["O", 0.9706, 0.9184, 0.7541], ["O", 0.653, 0.1249, 0.9143], ["O", 0.818, 0.5367, 0.6908], ["O", 0.9802, 0.4997, 0.9614], ["O", 0.2023, 0.0912, 0.7799], ["Ta", 0.9851, 0.1374, 0.9358], ["O", 0.9712, 0.275, 0.9119], ["O", 0.9387, 0.314, 0.6975], ["O", 0.7469, 0.6959, 0.7432], ["O", 0.6607, 0.8727, 0.6449], ["O", 0.9417, 0.0668, 0.704], ["O", 0.6745, 0.5869, 0.8004], ["O", 0.727, 0.9266, 0.7411], ["O", 0.5438, 0.5584, 0.653], ["Ta", 0.3321, 0.0259, 0.7726], ["O", 0.6273, 0.6418, 0.9143], ["O", 0.3914, 0.1826, 0.9623], ["O", 0.7794, 0.106, 0.8628], ["O", 0.6373, 0.8211, 0.9622], ["Ta", 0.6162, 0.9401, 0.7693], ["O", 0.8141, 0.9898, 0.9158], ["O", 0.2052, 0.5662, 0.7891], ["Ta", 0.3291, 0.5634, 0.7624], ["Ta", 0.8138, 0.2585, 0.8899], ["O", 0.6426, 0.2505, 0.7007], ["O", 0.0089, 0.9783, 0.9577], ["Ta", 0.7602, 0.6646, 0.886], ["O", 0.8879, 0.3897, 0.8092], ["O", 0.3699, 0.6686, 0.6482], ["O", 0.8422, 0.8912, 0.7985], ["O", 0.3091, 0.497, 0.9072], ["O", 0.997, 0.1721, 0.7615], ["O", 0.8516, 0.6916, 0.6466], ["O", 0.9645, 0.8159, 0.6976], ["Ga", 0.7079, 0.6018, 0.6731], ["Ta", 0.0253, 0.5539, 0.7933], ["O", 0.2283, 0.8588, 0.7496], ["Ta", 0.823, 0.7288, 0.7794], ["Ta", 0.3283, 0.8382, 0.7177], ["O", 0.9872, 0.4679, 0.7547], ["O", 0.6874, 0.7398, 0.6932]]}, "definitions": "The barrier for holes is the channel's valence edge less the insulator's, and that for electrons is the insulator's conduction edge less the channel's. By our own rule, the glass's valence edge passes over one filled level for every 20 anions, which in oxides usually puts it 0.2 to 0.7 eV under the highest, and with nitrogen can put it further. Its conduction edge passes over up to as many empty levels that are spread over fewer than ten atoms.", "run_times": ["r²SCAN and HSE06 on the channel's crystal (4 atoms): 11 s on 16 vCPUs (Intel Xeon).", "melt, quench and vibrations of the glass with PET-MAD, 6 runs (102 atoms): 1,835 to 2,426 s each on 4 vCPUs (AMD EPYC).", "r²SCAN relaxation of the glass in the DFT code, 6 runs (102 atoms): 229 to 603 s each on 16 vCPUs (AMD EPYC).", "levels of the glass in the DFT code, once with HSE06 and twice with dielectric-dependent PBE0, 6 runs (102 atoms): 253 to 460 s each on 16 vCPUs (AMD EPYC, Intel Xeon).", "melt and quench of the insulator on the channel with PET-MAD, 10 runs (279 atoms): 1,104 to 1,583 s each on 16 vCPUs (AMD EPYC).", "r²SCAN relaxation of the stack in the DFT code, 10 runs (369 atoms): 309 to 1,101 s each on 16 vCPUs (AMD EPYC, Intel Xeon)."]}